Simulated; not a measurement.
{"formula": "C12H18O2S", "space_group": "P-1", "property": "spin–orbit splittings at the band edges", "method": {"name": "r²SCAN with spin–orbit coupling", "program": "dft", "known_error": "In our tests on 11 semiconductors with no atom heavier than tellurium, r²SCAN's split-off energies were typically 5% under the measured ones (in Carrier and Wei, arXiv:cond-mat/0403409), while its gaps are usually too narrow, and its spin splittings have had only one test against measurement (Sakano et al., arXiv:1205.3005)."}, "notes": ["The bands, and so the gap, were made self-consistent with spin–orbit coupling, with no atom moved.", "The crystal has an inversion, which with time reversal keeps every level twofold, so no band's spins are split.", "Coordinates of k are in the reciprocal axes of the conventional cell.", "The remaining notes are on the crystal's structure and ground state.", "In a crystal of molecules, the gap in r²SCAN+rVV10 was typically 35 to 45% narrower than by G₀W₀ in our tests."], "values": {"r²SCAN_gap_without_the_coupling_eV": 4.21, "r²SCAN_gap_with_the_coupling_eV": 4.21, "valence_top_at": "zone-boundary point k = (0, 0.5, 0)", "conduction_bottom_at": "near k = (0.25, 0.04, −0.37)", "valence_spin_splitting_meV": 0, "valence_spin_splitting_coefficient_α_eV_Å": 0, "conduction_spin_splitting_meV": 0, "conduction_spin_splitting_coefficient_α_eV_Å": 0}, "structure": {"cell": {"a": 6.488, "b": 8.085, "c": 10.794, "alpha": 97.88, "beta": 94.51, "gamma": 104.16}, "sites": [["C", "2i", -0.0023, 0.1656, 0.1914], ["C", "2i", 0.0232, 0.3508, 0.1664], ["C", "2i", 0.0433, 0.8555, 0.6713], ["C", "2i", 0.0623, 0.7357, 0.4688], ["C", "2i", 0.1806, 0.3302, 0.5661], ["C", "2i", 0.1934, 0.1746, 0.3589], ["C", "2i", 0.2066, 0.4122, 0.0897], ["C", "2i", 0.2239, 0.1256, 0.2232], ["C", "2i", 0.3038, 0.2698, 0.4644], ["C", "2i", 0.4172, 0.4073, 0.1606], ["C", "2i", 0.4211, 0.2214, 0.1703], ["C", "2i", 0.4318, 0.8712, 0.2551], ["H", "2i", 0.0511, 0.4373, 0.2568], ["H", "2i", 0.1191, 0.867, 0.4477], ["H", "2i", 0.1338, 0.9888, 0.6688], ["H", "2i", 0.1302, 0.6426, 0.8796], ["H", "2i", 0.1437, 0.6523, 0.4145], ["H", "2i", 0.1507, 0.9169, 0.9803], ["H", "2i", 0.1812, 0.3303, -0.0029], ["H", "2i", 0.2104, 0.5433, 0.0729], ["H", "2i", 0.2204, 0.2878, 0.6552], ["H", "2i", 0.227, 0.4719, 0.5861], ["H", "2i", 0.4143, 0.7351, 0.2604], ["H", "2i", 0.4289, 0.1534, 0.0765], ["H", "2i", 0.4363, 0.4815, 0.2556], ["H", "2i", 0.4403, 0.0841, 0.8015], ["H", "2i", 0.4777, 0.3144, 0.4759], ["H", "2i", 0.4681, 0.9447, 0.3506], ["H", "2i", 0.4358, 0.7807, 0.77], ["H", "2i", 0.4461, 0.5323, 0.8855], ["O", "2i", 0.1302, 0.7366, 0.5988], ["O", "2i", 0.1499, 0.9574, 0.8987], ["S", "2i", 0.1782, 0.8892, 0.1849]], "relaxed_in": "r²SCAN+rVV10", "starting_structure": "a measured one from the Crystallography Open Database"}, "ground_state": {"method": "r²SCAN+rVV10", "program": "dft", "energy_above_hull_meV_per_atom": 170, "magnetic_order": "none"}, "notes_on_the_results": {"notes": ["Without the coupling, neither edge is a threefold level that lies clear of the other bands, so no split-off energy is given.", "The remaining notes are on the crystal's structure and ground state.", "Its volume ends 7% smaller than in the measured structure from which it began. The calculation leaves out thermal and zero-point expansion."]}, "run_times": {"this_property": ["r²SCAN single point, 2 runs (66 atoms): 6 s (24 k-points) and 27 s (72 k-points) on 16 vCPUs.", "r²SCAN single point with band energies, 3 runs (66 atoms, 24 k-points): from 7 s (bands at 24 k-points) to 16 s (bands at 85 k-points) on 16 vCPUs (AMD EPYC), summing to 35 s.", "r²SCAN+SOC single point with band energies (66 atoms, 24 k-points, with a search for the band edges over many further k-points): 22 s on 16 vCPUs (AMD EPYC).", "Together these used 24 vCPU-minutes."]}}